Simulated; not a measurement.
{"formula": "MgNb3Co8", "space_group": "P3m1", "property": "Bader charges", "method": {"name": "r²SCAN, with Bader's analysis of the density", "program": "our DFT code", "known_error": "In our tests on over 100 crystals, our DFT code's and VASP's mean charges of an element differed by 0.01 e in the median, and by about 0.3 e at most, in perchlorates, where our DFT code's match a calculation with all the electrons."}, "notes": ["Sites are numbered by element in the order of the structure's list, and are given only where an element's atoms differ by 0.05 e or more.", "A Bader charge is not an oxidation state: in a salt it's usually smaller, and in an alloy it also counts how the atoms share the space.", "Our own script averages the atoms' charges, and gives any maximum of the density on a bond between two like atoms of a non-metal or metalloid to those atoms.", "Electrons between the atoms, as in an electride, count as an atom's unless the density has a maximum there.", "The remaining notes are on the crystal's structure and ground state.", "r²SCAN puts the magnetic metals Cr, Fe and Co too low in energy beside many of their compounds, so one that has been made can seem unstable, most of all where that element is among its competing phases.", "r²SCAN can give a metal moments that are too large, or that the real one lacks, and can choose the wrong order."], "structure": {"cell": {"a": 4.788, "c": 7.867}, "sites": [["Mg", "1a", 0, 0, 0], ["Nb", "1a", 0, 0, 0.3796], ["Nb", "1b", "1/3", "2/3", 0.4979], ["Nb", "1b", "1/3", "2/3", 0.8707], ["Co", "1c", "2/3", "1/3", 0.4377], ["Co", "1c", "2/3", "1/3", 0.9386], ["Co", "3d", 0.4973, 0.5027, 0.1871], ["Co", "3d", 0.8359, 0.1641, 0.6891]], "relaxed_in": "r²SCAN", "starting_structure": "a calculated one from the Alexandria database"}, "values": {"mean_charges_e": {"Mg": 1.58, "Nb": 0.88, "Co": -0.53}, "charges_of_unlike_sites_e": {"Co1": -0.42, "Co2": -0.67, "Co3": -0.55, "Co4": -0.5}, "mean_basin_volumes_Å3": {"Mg": 5.2, "Nb": 14.8, "Co": 13.3}}, "ground_state": {"method": "r²SCAN", "program": "our DFT code", "energy_above_hull_meV_per_atom": 18, "magnetic_order": "ferromagnetic"}, "run_times": {"this_property": ["Our DFT code, r²SCAN single point with Bader charges (12 atoms, 864 k-points, spin-polarised): 68 s on 16 vCPUs (AMD EPYC)."]}}